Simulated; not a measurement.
{"material": "AlN with La on 8.33% of the cation sites, with the dopants filling adjacent basal planes in turn, stress-free", "wanted": "its permittivity, stiffness and piezoelectric constants", "series": ["AlN with 4 La on cation sites, in a cell of 48 formula units, stress-free: the dopants' arrangement changes", "AlN with 4 X on cation sites, in a cell of 48 formula units, with the dopants filling adjacent basal planes in turn, stress-free: the element X changes", "AlN with n La on cation sites, in a cell of 48 formula units, with the dopants filling adjacent basal planes in turn, stress-free: the number n changes"], "method": "Plane-wave PAW DFT in our DFT code, at 0 K, in a neutral periodic cell of 48 formula units, Al44La4N48, with a smooth cutoff centred at 570 eV (510 in HSE06). Structures were searched with the learned potential PET-MAD, and relaxed on the forces of r²SCAN+rVV10. The cell's a and c are relaxed, and it keeps its hexagonal shape. Values in r²SCAN, PBEsol, LDA and HSE06 are each relaxed again in that functional, on its own lattice. Gaps are between the last filled and the first empty level on four k-points that include Γ, after a search for lower electronic states. Optical permittivities and Born charges are by perturbation theory, on k-points that our DFT code refines. The ions' harmonic response, the stiffness and the Berry phases are by finite differences on the k-point (¼, ¼, ¼), and in HSE06 on those four points.", "definitions": "Permittivities are relative and at fixed strain, stiffnesses are at fixed field, and piezoelectric constants are the proper ones. All are those of one domain, with no part from moving walls, hopping defects or a change of phase. Axis 3 is c, from a cation to the anion that it bonds along c, and the tensors are averaged about it. d33f = e33/C33 and e31f = e31 − e33·C13/C33 are a clamped film's, kt² = e33²/(e33² + ε₀·ε33·C33), and the sound speed is the longitudinal one at open circuit. The effective polar frequency is that at which one vibration with all the Born charges' strength would give the ions' part of the permittivity. The shifts are means along axis 3, for a field or a strain along it, and linearity is tested only there. Coordinations are Hoppe's effective ones.", "known_errors": ["Mean errors of r²SCAN+rVV10 against measurements at room temperature, with marks that were set beforehand: undoped wurtzites' stiffness, 5% on 15 values (mark 10%); undoped wurtzites' piezoelectric constants, 17% on 6 values (mark 20%); undoped wurtzites' static permittivity, 8% on 5 values (mark 15%); AlScN's stiffness, 5% on 14 values (mark 10%) and 8% on 6 changes with doping (mark 50%); AlScN's piezoelectric constants e, 10% on 11 values (mark 20%) and 22% on 2 changes with doping (mark 50%); AlScN's piezoelectric constants d, 13% on 7 values (mark 30%); d33 in wurtzite alloys other than AlScN, 57% on 4 values (mark 30%), which misses; their gain in d33, 37% on 6 changes with doping (mark 50%); AlN alloys' coupling, 36% on 7 values (mark 30%) and 65% on 2 changes with doping (mark 50%), which misses; AlN alloys' sound speed, 6% on 5 values (mark 7%) and 20% on 3 changes with doping (mark 50%); AlN alloys' static permittivity, 19% on 8 values (mark 20%); wurtzites' optical permittivity, 12% on 11 values (mark 10%) and 37% on 5 changes with doping (mark 50%), which misses.", "For AlN and its alloys alone, the sizes were off by these amounts: static permittivity −35 to +15% (9 values); constants e −13 to +24% (14 values); constants d −22 to +28% (9 values); coupling −4 to +94% (7 values); stiffness −16 to +14% (19 values); optical permittivity −6 to −3% (3 values).", "Most alloys' measured values are films' or resonators', and laboratories differ by up to about half, so that error may not all be the method's. Strained films, GaN's piezoelectric constants and hosts other than AlN, GaN and ZnO weren't checked against measurements.", "Against denser k-meshes, in three alloys, the semilocal permittivities, stiffnesses and e33 moved by 0.2% at most, and the shears' e by under 2%.", "In 8 polar cells VASP, along our DFT code's patterns of shifts, differed on average by 12.6% in the ions' part of ε33, 1.2% in e33 and 0.3% in C33.", "In 12 nitride alloys, the standard deviation between two or three quasi-random arrangements was 0 to 8% in e33, 1 to 12% in d33f and 0 to 5% in ε33."], "phases": {"wurtzite": {"static_permittivity_33": {"r²SCAN+rVV10": 10.96, "r²SCAN": 10.99, "PBEsol": 11.73, "LDA": 11.49, "HSE06": 10.79}, "static_permittivity_11": {"r²SCAN+rVV10": 9.67, "r²SCAN": 9.68, "PBEsol": 10.3, "LDA": 10.12, "HSE06": 9.49}, "optical_permittivity_33": {"r²SCAN+rVV10": 4.79, "r²SCAN": 4.76, "PBEsol": 5.24, "LDA": 5.14, "HSE06": 4.64}, "optical_permittivity_11": {"r²SCAN+rVV10": 4.79, "r²SCAN": 4.77, "PBEsol": 5.25, "LDA": 5.17, "HSE06": 4.63}, "e33_C_per_m2": {"r²SCAN+rVV10": 1.6, "r²SCAN": 1.54, "PBEsol": 1.69, "LDA": 1.77, "HSE06": 1.58}, "e31_C_per_m2": {"r²SCAN+rVV10": -0.54, "r²SCAN": -0.52, "PBEsol": -0.58, "LDA": -0.61, "HSE06": -0.54}, "e15_C_per_m2": {"r²SCAN+rVV10": -0.49, "r²SCAN": -0.47, "PBEsol": -0.5, "LDA": -0.53, "HSE06": -0.48}, "d33_pm_per_V": {"r²SCAN+rVV10": 6.7, "r²SCAN": 6.5, "PBEsol": 8.0, "LDA": 8.0, "HSE06": 6.7}, "d31_pm_per_V": {"r²SCAN+rVV10": -2.7, "r²SCAN": -2.6, "PBEsol": -3.3, "LDA": -3.3, "HSE06": -2.7}, "d15_pm_per_V": {"r²SCAN+rVV10": -5.8, "r²SCAN": -5.5, "PBEsol": -6.5, "LDA": -6.7, "HSE06": -5.5}, "d33f_pm_per_V": {"r²SCAN+rVV10": 4.92, "r²SCAN": 4.76, "PBEsol": 5.63, "LDA": 5.65, "HSE06": 4.9}, "e31f_C_per_m2": {"r²SCAN+rVV10": -1.07, "r²SCAN": -1.02, "PBEsol": -1.18, "LDA": -1.25, "HSE06": -1.07}, "thickness_coupling_kt2_percent": {"r²SCAN+rVV10": 7.5, "r²SCAN": 7.0, "PBEsol": 8.4, "LDA": 8.9, "HSE06": 7.5}, "C33_GPa": {"r²SCAN+rVV10": 325, "r²SCAN": 324, "PBEsol": 300, "LDA": 313, "HSE06": 323}, "C11_GPa": {"r²SCAN+rVV10": 339, "r²SCAN": 337, "PBEsol": 315, "LDA": 329, "HSE06": 338}, "C12_GPa": {"r²SCAN+rVV10": 130, "r²SCAN": 127, "PBEsol": 126, "LDA": 133, "HSE06": 130}, "C13_GPa": {"r²SCAN+rVV10": 108, "r²SCAN": 106, "PBEsol": 107, "LDA": 113, "HSE06": 109}, "C44_GPa": {"r²SCAN+rVV10": 85, "r²SCAN": 86, "PBEsol": 77, "LDA": 80, "HSE06": 86}, "sound_speed_along_c_km_per_s": {"r²SCAN+rVV10": 9.66, "r²SCAN": 9.64, "PBEsol": 9.35, "LDA": 9.47, "HSE06": 9.63}, "gap_eV": {"r²SCAN+rVV10": 2.7, "r²SCAN": 2.73, "PBEsol": 2.23, "LDA": 2.25, "HSE06": 3.56}, "lattice_constants_A": {"r²SCAN+rVV10": [3.17, 5.103], "r²SCAN": [3.174, 5.111], "PBEsol": [3.177, 5.105], "LDA": [3.152, 5.066], "HSE06": [3.172, 5.096]}, "what_explains_them_in_r²SCAN+rVV10": {"c_over_a": 1.61, "mean_u": 0.3814, "least_and_most_buckling_of_a_column_A": [0.38, 0.7], "volume_per_cation_site_A3": 22.2, "density_g_per_cm3": 3.763, "by_element": {"Al": {"coordination": 4.0, "bond_A": 1.905, "bader_charge_e": 2.49, "born_charge_11_33_e": [2.58, 2.74], "shift_against_N_pm_per_MV_per_cm": 0.25, "shift_against_N_pm_per_percent_of_strain": 0.9}, "La": {"coordination": 3.9, "bond_A": 2.265, "bader_charge_e": 1.74, "born_charge_11_33_e": [3.93, 3.43], "shift_against_N_pm_per_MV_per_cm": 0.31, "shift_against_N_pm_per_percent_of_strain": 2.06}, "N": {"coordination": 3.7, "bond_A": 1.91, "bader_charge_e": -2.43, "born_charge_11_33_e": [-2.69, -2.8]}}, "largest_shear_stress_that_the_held_shape_leaves_GPa": 0.3, "effective_polar_frequency_11_33_per_cm": [588, 545], "ions'_part_of_the_permittivity_33": {"linear": 6.18, "between fields of ±1 MV/cm": 6.18}, "with_the_ions_clamped": {"e33_C_per_m2": -0.51, "C33_GPa": 429}, "ions'_part_of_e33_C_per_m2": {"linear": 2.1, "between strains of ±0.5%": 2.11}}}}, "changes": {"from": "AlN with La on 8.33% of the cation sites, stress-free", "the wurtzite phase's static permittivity along c": {"r²SCAN+rVV10": -0.37, "r²SCAN": -0.36, "PBEsol": -0.38, "LDA": -0.36, "HSE06": -0.39, "methods_agree_on_the_sign": "yes"}, "the wurtzite phase's e33, in C/m²": {"r²SCAN+rVV10": 0.1, "r²SCAN": 0.09, "PBEsol": 0.08, "LDA": 0.09, "HSE06": 0.06, "methods_agree_on_the_sign": "yes"}, "the wurtzite phase's d33 with its plane clamped, in pm/V": {"r²SCAN+rVV10": 0.46, "r²SCAN": 0.45, "PBEsol": 0.44, "LDA": 0.5, "HSE06": 0.37, "methods_agree_on_the_sign": "yes"}, "the wurtzite phase's thickness coupling kt², in %": {"r²SCAN+rVV10": 1.2, "r²SCAN": 1.1, "PBEsol": 1.2, "LDA": 1.3, "HSE06": 1.0, "methods_agree_on_the_sign": "yes"}, "the wurtzite phase's C33, in GPa": {"r²SCAN+rVV10": -12, "r²SCAN": -12, "PBEsol": -10, "LDA": -12, "HSE06": -12, "methods_agree_on_the_sign": "yes"}}, "r²SCAN+rVV10_structure_of_the_wurtzite_phase": {"cell_A": [[9.51, 0.0, 0.0], [0.0, 10.981, 0.0], [0.0, 0.0, 10.206]], "fractional_positions": {"Al": "0.9992 0.0079 0.9925; 0.1612 0.2601 0.9954; 0.0008 0.1662 0.2461; 0.1673 0.4168 0.2474; 0.9971 0.0041 0.5019; 0.1611 0.2534 0.5009; 0.9997 0.1698 0.7489; 0.1646 0.4170 0.7485; 0.9918 0.4932 0.9982; 0.9974 0.6631 0.2615; 0.1639 0.9162 0.2750; 0.9988 0.4959 0.4984; 0.1646 0.7465 0.5007; 0.9920 0.6596 0.7397; 0.1636 0.9233 0.7304; 0.3314 0.1695 0.2765; 0.4998 0.4209 0.2638; 0.3334 0.0008 0.4993; 0.5023 0.2545 0.5003; 0.3301 0.1743 0.7321; 0.5015 0.4237 0.7405; 0.3332 0.5025 0.9953; 0.4989 0.7373 0.9934; 0.3342 0.6659 0.2591; 0.4996 0.9135 0.2753; 0.3305 0.4992 0.5016; 0.5019 0.7426 0.5017; 0.3355 0.6627 0.7442; 0.4982 0.9084 0.7319; 0.8393 0.2521 0.9965; 0.6690 0.1655 0.2750; 0.8311 0.4153 0.2475; 0.6709 0.9957 0.5020; 0.8385 0.2524 0.5003; 0.6749 0.1671 0.7321; 0.8335 0.4160 0.7483; 0.6704 0.5080 0.9960; 0.8340 0.7392 0.9952; 0.6661 0.6668 0.2468; 0.8379 0.9137 0.2610; 0.6705 0.5021 0.4998; 0.8319 0.7471 0.5001; 0.6672 0.6660 0.7488; 0.8415 0.9116 0.7415", "La": "0.1507 0.7546 0.9965; 0.3321 0.0111 0.0058; 0.5127 0.2627 0.0050; 0.6736 0.9843 0.0009", "N": "0.0026 0.9976 0.1878; 0.1711 0.2486 0.1882; 0.0002 0.1673 0.4337; 0.1660 0.4171 0.4353; 0.9951 0.0073 0.6838; 0.1592 0.2546 0.6845; 0.0007 0.1732 0.9410; 0.1623 0.4237 0.9402; 0.9987 0.4996 0.1888; 0.1652 0.7503 0.2298; 0.9960 0.6618 0.4468; 0.1613 0.9165 0.4591; 0.9992 0.4953 0.6845; 0.1638 0.7477 0.6936; 0.9692 0.6417 0.9216; 0.1487 0.9427 0.9085; 0.3323 0.0004 0.2434; 0.5007 0.2498 0.2391; 0.3297 0.1719 0.4596; 0.5011 0.4236 0.4486; 0.3356 0.0031 0.6863; 0.5045 0.2550 0.6893; 0.3136 0.1961 0.9113; 0.5042 0.4486 0.9236; 0.3351 0.4999 0.1888; 0.4978 0.7527 0.1893; 0.3345 0.6639 0.4453; 0.5016 0.9102 0.4588; 0.3288 0.4975 0.6863; 0.5015 0.7401 0.6834; 0.3460 0.6557 0.9280; 0.4899 0.8854 0.9111; 0.6662 0.9987 0.2342; 0.8287 0.2468 0.1889; 0.6721 0.1665 0.4591; 0.8325 0.4159 0.4352; 0.6707 0.9946 0.6914; 0.8403 0.2543 0.6839; 0.6990 0.1695 0.9115; 0.8278 0.4136 0.9402; 0.6641 0.4988 0.1874; 0.8355 0.7494 0.1881; 0.6681 0.6659 0.4343; 0.8392 0.9125 0.4455; 0.6722 0.5020 0.6864; 0.8304 0.7473 0.6840; 0.6687 0.6692 0.9394; 0.8701 0.8939 0.9263"}}, "run_times": ["one phase's search with PET-MAD, and its r²SCAN+rVV10 relaxations in our DFT code, 2 runs (96 atoms): 115 to 235 s each on 8 vCPUs (AMD EPYC, Intel Xeon).", "r²SCAN+rVV10 relaxations and responses to fields and strains, for 1 phase, in our DFT code (96 atoms): 1,214 s on 16 vCPUs (AMD EPYC 9755).", "the phases relaxed again in r²SCAN, in our DFT code, with steps from PET-MAD (96 atoms): 90 s on 8 vCPUs (Intel Xeon).", "r²SCAN relaxations and responses to fields and strains, for 1 phase, in our DFT code (96 atoms): 908 s on 16 vCPUs (Intel Xeon).", "the phases relaxed again in PBEsol, in our DFT code, with steps from PET-MAD (96 atoms): 35 s on 8 vCPUs (AMD EPYC).", "PBEsol relaxations and responses to fields and strains, for 1 phase, in our DFT code (96 atoms): 336 s on 16 vCPUs (AMD EPYC).", "the phases relaxed again in LDA, in our DFT code, with steps from PET-MAD (96 atoms): 32 s on 8 vCPUs (AMD EPYC).", "LDA relaxations and responses to fields and strains, for 1 phase, in our DFT code (96 atoms): 878 s on 16 vCPUs (Intel Xeon).", "HSE06 relaxations and responses to fields and strains, for 1 phase, in our DFT code (96 atoms): 4,956 s on 16 vCPUs (Intel Xeon 6975P-C)."]}